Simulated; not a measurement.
{"formula": "K2AuSb", "space_group": "Cmcm", "property": "electronic permittivity and Born charges", "method": {"name": "HSE06 perturbation theory, with the ions held, on the structure from r²SCAN+rVV10", "program": "dft", "known_error": "In our tests of HSE06 on 19 crystals without moments, the electronic permittivity was typically 2% from the measured one, and at worst 35% too low."}, "notes": ["Those differ slightly, which adds to the error of any difference between the runs, and can by itself fail a check.", "The indices and the reflectance, at normal incidence, hold well below the gap and above the vibrations, and the polarisability is by Clausius and Mossotti's relation. A single permittivity is a mean over directions, and the single index and the reflectance follow from the mean electronic permittivity. The principal indices are listed lowest first, and the birefringence is their spread.", "Tensors have x along a and y in the plane of a and b, and a Born tensor is that of the atom at its site's listed position, with a row for each direction of the field.", "The structure's stability wasn't tested in HSE06.", "The values leave out spin–orbit coupling.", "The remaining notes are on the crystal's structure and ground state.", "Without spin–orbit coupling, a narrow gap in r²SCAN+rVV10 of a compound of Sb, Te, Hg or Tl can be too wide as well as too narrow."], "caution": "Some of these results are doubtful; see the notes after them.", "structure": {"cell": {"a": 10.383, "b": 7.841, "c": 6.458}, "sites": [["K", "8g", 0.1701, 0.3329, 0.25], ["Au", "4a", 0, 0, 0], ["Sb", "4c", 0, 0.7308, 0.25]], "relaxed_in": "r²SCAN+rVV10", "starting_structure": "a calculated one from the Materials Project"}, "values": {"electronic_permittivity": 6.71, "refractive_index": 2.59, "principal_refractive_indices": [2.174, 2.705, 2.844], "birefringence": 0.67, "reflectance_below_the_gap": 0.196, "electronic_polarisability_Å3_per_formula_unit": 20.6, "electronic_permittivity_tensor": [[4.73, 0, 0], [0, 7.32, 0], [0, 0, 8.09]], "born_charges_e": [{"site": "K", "mean": 1.1, "tensor": [[1.14, 0.07, 0], [0.27, 1.11, 0], [0, 0, 1.05]]}, {"site": "Au", "mean": 0.03, "tensor": [[-0.88, 0, 0], [0, 0.58, -0.75], [0, -1.81, 0.37]]}, {"site": "Sb", "mean": -2.23, "tensor": [[-1.4, 0, 0], [0, -2.81, 0], [0, 0, -2.47]]}]}, "ground_state": {"method": "r²SCAN+rVV10", "program": "dft", "energy_above_hull_meV_per_atom": 0, "magnetic_order": "none"}, "notes_on_the_results": {"notes": ["The field's first k-mesh was too coarse, so HSE06's response is from a finer one.", "Where the gap without exact exchange is narrow or closed, as it is here, HSE06's electronic permittivity can be far off."]}, "run_times": {"this_property": ["HSE06 single point (8 atoms, 36 k-points): 16 s on 16 vCPUs (AMD EPYC).", "HSE06 DFPT permittivity and Born charges with their ground state (8 atoms, 36 k-points): 13 min on 32 vCPUs (AMD EPYC).", "r²SCAN DFPT permittivity and Born charges with their ground state (8 atoms, 36 k-points): 2.7 min on 4 vCPUs (AMD EPYC).", "r²SCAN DFPT permittivity and Born charges with their ground state (8 atoms, 105 k-points, further k-points of its own for the field's response): 35 s on 16 vCPUs (Intel Xeon).", "HSE06 DFPT permittivity and Born charges with their ground state (8 atoms, 216 k-points, further k-points of its own for the field's response): 4.0 min on 32 vCPUs (AMD EPYC).", "Together these used 9.3 vCPU-hours."]}}